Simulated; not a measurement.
{"formula": "HfO2", "space_group": "Pca2_1", "property": "point defect", "of": {"defect": "interstitial P"}, "method": {"name": "r²SCAN supercell at one k-point, searched from several starting structures in PBEsol, corrected for its size, and set against HSE06's band edges, with the energies of the states that are stable or nearly so from a larger supercell of 192 atoms", "program": "VASP 6.6.1, with our DFT code for the band edges and the permittivity, and pydefect 0.10.1 for the correction", "known_error": "This sort of defect wasn't checked systematically, but donors' levels deeper than 0.1 eV were 0.4 eV from measured ones on average, and anion vacancies' 0.6 eV; formation energies were 0.5 eV off for Schottky and Frenkel pairs, nearly all in halides, and a like calculation of neutral oxygen vacancies was 0.8 eV off; those tests had no larger supercell."}, "notes": ["Charges from +5 to −3 were calculated, in a supercell of 96 atoms whose images lie 10.5 Å apart. There, at one mean-value k-point, away from Γ, VASP relaxed 56 defect structures with PBEsol, and then, with r²SCAN, the best at each charge that the defect held. A relaxation stops, often at its first step in the second functional, once it is predicted to gain under 4 meV more in the first or 8 meV in the second, and that gain is counted. One that runs out of steps may have up to 50 meV left. The size correction (after Kumagai and Oba) uses a static permittivity of 19 to 24 by axis.", "The remaining notes are on the crystal's structure and ground state.", "The gap in r²SCAN is typically 20 to 30% too narrow, by our tests."], "caution": "Some of these results are doubtful; see the notes after them.", "values": {"host_band_gap_eV": 6.08, "stable_charges": [5, 3, 1, -1, -3], "transition_levels": [{"charges": "+5/+3", "above_valence_band_eV": 2.31, "below_conduction_band_eV": 3.77}, {"charges": "+3/+1", "above_valence_band_eV": 3.44, "below_conduction_band_eV": 2.65}, {"charges": "+1/-1", "above_valence_band_eV": 3.72, "below_conduction_band_eV": 2.36}, {"charges": "-1/-3", "above_valence_band_eV": 4.21, "below_conduction_band_eV": 1.88}], "formation_energy_with_fermi_level_at_valence_band_top_eV": {"+5": -8.88, "+3": -4.25, "+2": -0.07, "+1": 2.62, "0": 6.76, "-1": 10.07, "-2": 14.99, "-3": 18.48}, "formation_energy_with_fermi_level_in_mid_gap_eV": 4.88, "growth_for_these_energies": {"favours_the_defect": "most", "chemical_potentials_from_elements_at_0_K_eV": {"P": 0.0}, "in_equilibrium_with": ["elemental P"]}, "capture_of_a_carrier": {"charge_before": -1, "captures": "hole", "zero_phonon_line_eV": 3.3, "relaxation_energy_eV": 1.37, "mean_phonon_energy_meV": null, "huang_rhys_factor": null, "classical_barrier_to_nonradiative_capture_eV": null, "emission_peak_if_radiative_eV": 1.93, "emission_width_at_300_K_eV": 0.69}}, "structure": {"cell": {"a": 5.247, "b": 5.031, "c": 5.06}, "sites": [["Hf", "4a", 0.0325, 0.233, 0], ["O", "4a", 0.133, 0.43, 0.3602], ["O", "4a", 0.2321, 0.9611, 0.7499]], "relaxed_in": "r²SCAN", "starting_structure": "a calculated one from the Materials Project"}, "ground_state": {"method": "r²SCAN", "program": "our DFT code", "energy_above_hull_meV_per_atom": 20, "magnetic_order": "none"}, "notes_on_the_results": {"notes": ["Aligned by the mean electrostatic potential, HSE06's valence-band top lies 0.71 eV below r²SCAN's, and its conduction-band bottom 0.47 eV above r²SCAN's, whose gap is 4.90 eV with the supercell's settings. These values leave out spin–orbit coupling, which narrows the ground state's gap by 0.05 eV. Unless it is said below, a deep level stays put while those edges move, so its depth changes by that edge's shift.", "With r²SCAN, VASP also relaxed the states that are stable or nearly so in a larger supercell, of 192 atoms whose images lie 14.3 Å apart, and corrected them likewise. That changed their energies by +0.95 eV at +5, +0.22 eV at +4, +0.15 eV at +3, +0.13 eV at +2, +0.03 eV at +1, −0.07 eV at 0, −0.14 eV at −1, −0.16 eV at −2 and −0.20 eV at −3. The results include those changes, while the structures, the relaxation that follows a capture and any other state's energy are the first cell's. Counting from the valence-band top, the first cell alone gave (+5/+3) at 2.71 eV; (+3/+1) at 3.50 eV; (+1/−1) at 3.81 eV; (−1/−3) at 4.23 eV. A still larger cell might move (+5/+3) and the formation energy by up to as much again, either way.", "The level (+5/+3) takes more than one electron at once (negative U), and there the charge +4 lies 1.14 eV higher. The level (+3/+1) takes more than one electron at once (negative U), and there the charge +2 lies 0.74 eV higher. The level (+1/−1) takes more than one electron at once (negative U), and there the charge 0 lies 0.42 eV higher. The level (−1/−3) takes more than one electron at once (negative U), and there the charge −2 lies 0.72 eV higher.", "At a charge of −3, it has 5 Hf at 2.35 to 2.84 Å and 7 O at 2.62 to 2.85 Å, and one O atom has moved 1.3 Å away from it. At a charge of −1, it has 1 O at 1.70 Å, and one O atom has moved 1.0 Å away from it. At a charge of +1, it has 2 O at 1.63 to 1.69 Å, and one Hf atom has moved 1.1 Å away from it. At a charge of +3, it has 3 O at 1.58 to 1.62 Å, and one Hf atom has moved 1.4 Å away from it. At a charge of +5, it has 6 O at 1.70 to 1.73 Å, and one O atom has moved 1.1 Å towards it.", "At a charge of −1 the defect can capture a hole from the valence-band top, which frees 3.30 eV. The atoms then rearrange, by 17.1 amu^½ Å in mass-weighted distance, and give 1.37 eV to phonons, so the emission peaks at 1.93 eV. Of that relaxation, 0.31 eV is the correction for the cell's size, mostly for the ions' polarisation beyond it. The motion and its forces are only those within the cell. An atom moves by 1.5 Å or more, so that distance is too long if a like site lies nearer. By the forces that set off that motion, the phonons' mean energy is 43 meV, and so the Huang–Rhys factor is 32. That makes the band 0.57 eV wide at half its height in the cold, and 0.69 eV at 300 K. The two states' parabolas cross 0.68 eV up, which is the classical barrier to capture without light. Any error in HSE06's gap passes into these energies. This capture is at the level (0/−1), 3.30 eV above the valence-band top and 2.78 eV below the conduction-band bottom. That isn't among the levels above, since the state at a charge of 0 misses being stable by 0.42 eV where it comes nearest. In that state, with one unpaired electron and 39% of the atoms' spin on one P, it has 1 O at 1.69 Å, and one O atom has moved 0.8 Å away from it. One pair of parabolas doesn't describe so long a move, so the phonons' energy, the Huang–Rhys factor and the barrier can't be trusted. The hole is taken from its band's edge, though by this method it first traps itself in this crystal, by 0.57 eV, which would lower the zero-phonon line by as much. In our tests in GaN, this method's emission peaks were 0.15 to 0.9 eV too low.", "At a charge of +5 the correction for the cell's size is 2.4 eV. It takes the charge as a point, and hasn't been tested here at so high a charge, so what rests on that state is less sure than usual.", "With the Fermi level at the valence-band top, the formation energy is −5.42 eV at a charge of +4. By these runs that charge is never stable.", "With the Fermi level less than 1.77 eV above the valence-band top its energy is below zero, so it would form until it had pushed the Fermi level back.", "The size correction reaches 2.4 eV in the first supercell, so the energy at a charge of +5 is less sure. Each charge's spin was chosen at a k-point that splits degenerate levels, and in PBEsol unless another came close there, so a higher one may be the true one. Only its likeliest places were calculated, so a lower one may have been missed. Only the nearest neighbours are listed, so longer bonds may be left out. HSE06 often makes so wide a gap too narrow, by a few tenths of an eV or, in the widest, by over 2 eV, so levels may lie further from one edge or both than is given, and one just inside the true gap may be missed. The edges' error also passes into the formation energies of charged states, and of those with a shallow or localised carrier.", "The functionals r²SCAN, HSE06 and DD-RSH-CAM agree that this defect can turn positive (a donor level) or negative (an acceptor level), and that it is stable at a charge of +5, +3, +1, −1 and −3. A level counts here however deep it is, and needn't dope the crystal. Of the levels that can be compared, (+5/+3) differs most: r²SCAN, HSE06 and DD-RSH-CAM put it 38%, 42% and 46% of the way up their gaps, and differ by 8% of the gap. These results aren't independent: each hybrid starts from r²SCAN's structures and spins and tries no other charge, and r²SCAN takes HSE06's band edges.", "Across a series of dopants between the atoms in this crystal, r²SCAN and HSE06 mostly agree on the trend of the levels that both give as values. Among 16 dopants, 75 pairs of those levels have the same charges and lie at least 5% of the gap apart in some functional, and both put 74 of these pairs in the same order. That leaves out any level that one of them doesn't settle, on which they may agree less. On whether a dopant can turn positive, negative, both or neither anywhere in the gap, they agree for 17 of the 17 whose stable charges both give. DD-RSH-CAM has too few of those levels to be compared.", "The remaining notes are on the crystal's structure and ground state.", "The crystal lies 20 meV per atom above another structure of this formula, a measured one (COD 1528988) in space group P2_1/c."]}, "run_times": {"this_property": ["Our DFT code, r²SCAN single point (12 atoms, 96 k-points): 13 s on 4 vCPUs (AMD EPYC).", "Our DFT code, HSE06 single point with band energies (12 atoms, 36 k-points, bands at 10 k-points): 60 s on 16 vCPUs (AMD EPYC).", "Our DFT code, r²SCAN single point with band energies (12 atoms, 128 k-points, bands at 4 k-points): 17 s on 4 vCPUs (AMD EPYC).", "Our DFT code, r²SCAN DFPT Γ-point phonons, permittivity and Born charges with their ground state (12 atoms, 96 k-points, further k-points of its own for the field's response): 32 s on 16 vCPUs (AMD EPYC).", "pydefect, finite-size charge corrections, 69 runs: 2 to 3 s each on 4 vCPUs (AMD EPYC), summing to 2.7 min.", "Its runs, timed or not, include those on the perfect crystal, and any on an element, but not those behind its hull of competing phases."]}}